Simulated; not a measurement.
{"formula": "Ca6Ga2O", "space_group": "P2_1/c", "property": "plasma frequency and Fermi velocity", "method": {"name": "r²SCAN", "program": "The DFT code and BoltzTraP2 26.3.1", "known_error": "In our tests on 28 metals, its plasma frequencies missed the measured ones by 13% in the median and were mostly too high, most of all in the magnets Fe and FeSn, at 1.7 and 2.6 times the measured."}, "notes": ["BoltzTraP2 interpolated the bands from 336 irreducible k-points. The sums over the Fermi surface are at 300 K, without spin–orbit coupling. The plasma frequency is Drude's, unscreened. All electrons are taken to have one mean free path λ, which isn't calculated. Correlations that make electrons heavier are left out.", "These are the figures of the magnetic order that is given, and can change much with that order.", "The remaining notes are on the crystal's structure and ground state.", "r²SCAN can give a metal moments that are too large, or that the real one lacks, and can choose the wrong order."], "caution": "The crystal's structure or ground state is in some doubt; see the notes after the results.", "values": {"plasma_frequency_eV": 2.04, "rms_fermi_velocity_1e5_m_per_s": 3.26, "resistivity_times_mean_free_path_1e-16_ohm_m2": 42.3, "lowest_plasma_frequency_eV": 2.01, "highest_plasma_frequency_eV": 2.09, "resistivity_times_mean_free_path_along_best_axis_1e-16_ohm_m2": 40.7, "resistivity_times_mean_free_path_along_worst_axis_1e-16_ohm_m2": 44.2, "spin_polarisation_of_current_percent": -96}, "structure": {"cell": {"a": 6.897, "b": 7.067, "c": 11.92, "beta": 125.09}, "sites": [["Ca", "4e", 0.1593, 0.0142, 0.2397], ["Ca", "4e", 0.2368, 0.7207, 0.0415], ["Ca", "4e", 0.3228, 0.1986, 0.0422], ["Ga", "4e", 0.2643, 0.0495, 0.7499], ["O", "2a", 0, 0, 0]], "relaxed_in": "r²SCAN", "starting_structure": "a calculated one from the Alexandria database"}, "ground_state": {"method": "r²SCAN", "program": "dft", "energy_above_hull_meV_per_atom": 63, "magnetic_order": "ferromagnetic", "kind_of_order_is_decided_in_this_method": false}, "notes_on_the_results": {"notes": ["The plasma frequency is 2.09 eV along b, 2.02 at 10° from c and 2.01 at 10° from the normal to the bc plane, with a root mean square of 2.04.", "The resistivity times λ is 40.7 × 10⁻¹⁶ Ω m² along b, 42.2 at 5° from c and 44.2 at 5° from the normal to the bc plane, with a harmonic mean of 42.3.", "The mean plasma frequency is 0.28 eV for the majority spin and 2.02 eV for the minority spin, which add in squares. In these sums the two spins have 0.07 and 0.32 states per eV and atom, with root-mean-square velocities of 1.04 and 3.57 × 10⁵ m/s. With one relaxation time, the current's spin polarisation is 96%, in favour of the minority spin.", "The remaining notes are on the crystal's structure and ground state.", "The magnetic order is undecided, since a rougher run with opposed spins, which are slight within the atomic spheres, ended near or below parallel spins and wasn't followed up."]}, "run_times": {"this_property": ["r²SCAN single point with band energies, 5 runs (18 atoms, 200 k-points, spin-polarised): from 68 s (bands at 48 k-points) to 2.1 min (bands at 320 k-points) on 16 vCPUs (AMD EPYC), summing to 7.8 min.", "BoltzTraP2, band interpolation and Boltzmann transport, 3 runs (18 atoms, 14 bands): from 3 s (48 irreducible k-points) to 4 s (336 irreducible k-points) on 4 vCPUs (AMD EPYC), summing to 11 s.", "Together these used 2.1 vCPU-hours."]}}